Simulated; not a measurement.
{"formula": "TlBr", "space_group": "Fm-3m", "property": "relaxed structure and formation energy", "method": {"name": "r²SCAN+rVV10", "program": "our DFT code"}, "notes": ["A learned potential took the relaxation's first steps, and DFT finished it. No distortion of lower symmetry was looked for, except any that an order of spins or orbitals brings, so the crystal may be unstable against one.", "The values with spin–orbit coupling rest on a further run, with no atom moved. All the others leave it out. In our tests on six compounds, our DFT code and VASP differed by 0.01 eV per atom on average in the coupling's effect on the formation energy.", "The hull is built from a list of measured and predicted phases of these elements, in the same method. Most of those were relaxed by a learned potential and then loosely by DFT, which in a few left the potential's cell as it was.", "Without spin–orbit coupling, which lowers free atoms of Tl, Pb, Bi and Po, the cohesive energy is too high.", "The formation energy is relative to hcp Tl and solid Br₂.", "A real form can lie above another if it is made at high pressure or temperature. DFT can also misrank two forms, as r²SCAN puts rutile above anatase, and hcp Co above bcc.", "Without spin–orbit coupling, the gap in r²SCAN+rVV10 of a halide of Tl or Pb is typically about 10% too narrow.", "With spin–orbit coupling a gap in r²SCAN+rVV10 is usually too narrow, so it needn't be nearer the real one than the gap without."], "values": {"formation_energy_eV_per_atom": -0.921, "energy_above_hull_meV_per_atom": 34, "cohesive_energy_eV_per_atom": 2.84, "band_gap_eV": 2.29, "gap_is_direct": true, "least_direct_gap_eV": 2.29, "density_g_per_cm3": 6.56, "volume_Å3_per_atom": 35.97, "magnetic_order": "none", "formation_energy_with_spin_orbit_eV_per_atom": -0.836, "band_gap_with_spin_orbit_eV": 2.05, "least_direct_gap_with_spin_orbit_eV": 2.05, "dimensions_of_bonding": 3, "is_polar": false, "nearest_neighbours_Å": {"Tl–Br": 3.3}, "neighbours": {"Tl": "6 Br at 3.30 Å [TlBr₆ octahedron]", "Br": "6 Tl at 3.30 Å"}, "lowest_mixture_of_other_formulas": [{"formula": "Tl5Br6", "space_group": "C2/m", "share_of_atoms": 0.917, "formation_energy_eV_per_atom": -0.818, "structure_is_from": "Alexandria"}, {"formula": "Tl", "share_of_atoms": 0.083}], "energy_above_that_mixture_meV_per_atom": -171}, "measured": ["Measured on TlBr (cubic, Pm-3m): band gap 2.68 eV (298 K).", "Measured on TlBr (phase not stated): band gap 2.66 eV (single crystal, 4.2 K, indirect).", "Measured on TlBr (CsCl type, Pm-3m): band gap 2.68 eV (indirect).", "Measured on TlBr (Pm-3m): cohesive energy 2.4 eV per atom.", "Measured on TlBr (Pm-3m): cohesive energy 2.418 eV per atom (experimental atomization energy per formula unit).", "Measured on TlBr (CsCl type, Pm-3m): density 7.56 g/cm³.", "Measured on TlBr (Pm-3m): density 7.54 g/cm³.", "Measured on TlBr (cubic, Pm-3m): density 7.557 g/cm³ (290.3 K).", "Measured on TlBr (Pm-3m): formation enthalpy -41.4 kcal/mol (single crystal, 298 K).", "Measured on TlBr (CsCl type, Pm-3m): formation enthalpy -173 kJ/mol.", "Measured on TlBr (Pm-3m): formation enthalpy -41.5 kcal/mol, or -0.9 eV/atom (298 K).", "Measured on TlBr (Pm-3m): smallest direct gap 3.05 eV (optical).", "Measured on TlBr (CsCl structure, Pm-3m): smallest direct gap 3.02 eV (4.2 K, X6+ to X6-).", "Measured on TlBr (Pm-3m): smallest direct gap 3.02 eV.", "Measured on TlBr (Pm-3m): volume 31.52 Å³/atom (diffraction)."], "structure": {"cell": {"a": 6.602}, "sites": [["Tl", "4a", 0, 0, 0], ["Br", "4b", 0.5, 0.5, 0.5]], "relaxed_in": "r²SCAN+rVV10", "before_relaxation": {"source": "a calculated one from the Materials Project", "space_group": "Fm-3m", "cell": {"a": 6.684}, "sites": [["Tl", "4a", 0, 0, 0], ["Br", "4b", 0.5, 0.5, 0.5]]}}, "notes_on_the_results": {"notes": ["Through its 6 Br, Tl shares edges with 12 Tl, and corners with 6 Tl (Tl–Br–Tl 180°).", "The crystal lies 34 meV per atom above another structure of this formula, a measured one (COD 9008825) in space group Pm-3m. That structure has a formation energy of −0.954 eV per atom and 30.7 Å³ per atom, and is listed with 2 atoms in its primitive cell. On its own mesh of k-points, that structure's gap is 2.5 eV in r²SCAN+rVV10.", "The relaxed crystal is itself among the listed phases, one from the Materials Project, and the Materials Project or the COD lists a sample in its space group.", "No moments survive from a start with parallel spins.", "The band gap is direct, at L."], "on_the_method": {"known_error": "On compounds with a large volume per atom in our tests, it missed measured formation enthalpies by 0.06 eV per atom and volumes by 1.7% on average. Its competing phases and elements may have used any of our builds. Put on one zero, their energies agreed within 0.13 meV per atom in nine of ten, but about one magnetic run in fifty ended in another state."}}, "run_times": {"relaxation_and_ground_state": ["Our DFT code, r²SCAN+rVV10 single point, 2 runs (2 atoms, 5×5×5 k-mesh): 4 s and 5 s (spin-polarised) on 4 vCPUs (AMD EPYC).", "Our DFT code, r²SCAN+rVV10 relaxation, 2 runs (2 atoms): 7 s (5×5×5 k-mesh, 5 steps) and 7 s (8×8×8 k-mesh, 4 steps) on 4 vCPUs (AMD EPYC).", "Our DFT code, r²SCAN+rVV10 single point with band energies, 2 runs (2 atoms, 5×5×5 k-mesh): 4 s (bands at 12 k-points) and 5 s (bands at 47 k-points) on 4 vCPUs (AMD EPYC).", "Our DFT code, r²SCAN+rVV10+SOC single point with band energies, 2 runs (2 atoms, 5×5×5 k-mesh): 4 s (bands at 6 k-points) and 4 s (with a search for the band edges over many further k-points) on 4 vCPUs (AMD EPYC).", "Together these used 2.7 vCPU-minutes."]}}